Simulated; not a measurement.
{"formula": "La6ZnSb15", "space_group": "Imm2", "property": "orbital make-up of the electronic states", "method": {"name": "r²SCAN+rVV10, with Löwdin's projections of the states", "program": "our DFT code", "known_error": "In our tests on 61 crystals, our DFT code and VASP agreed within 0.05 eV on a centre and 1 point on a share nine times in ten, but another choice of orbitals often changes a share by 10 to 60% of itself, and typically moves a centre by 0.1 eV, or by 0.3 for an early metal's d and 0.7 for a metal's p."}, "notes": ["Our DFT code projects the states on free atoms' orbitals, made orthogonal by Löwdin's method, and our own script averages over energy, so counts and shares are approximate.", "A shell's centre is the mean energy of the middle 80% of its filled states, over all its element's atoms, and its marks are the means around their 10% and 90% points. Its count includes its share of the bonds, so a formally empty shell has one too.", "In our tests against measurement (in arXiv:1505.05245 and arXiv:2007.11150), r²SCAN put the d states of Zn and Cd 1.6 to 3.2 eV too high.", "Energies are from the Fermi level, and states are counted down to −12 eV, or −17 for La 5d, Zn 3d, Sb 5s and Sb 5p. A shell may have gaps between its marks, so its centre is a mean and needn't be a level. Weight in a distant band can pull a mark far out, and the centre too.", "Densities of states are of both spins, and are converged to about 5%, except beside narrow peaks and in dips. Those at the Fermi level are averaged over about 0.1 eV, so beside a steep edge they take in its tail.", "The rest of the states lies in shells that aren't named, such as most elements' outer s, or in no orbital, as between the atoms. Most metals' empty p shells aren't projected on, so their neighbours' counts and shares take in part of that weight.", "The d shell of La is wide enough to take in part of the neighbours' states, so its weight in the filled states and at the Fermi level can be too high.", "The f shell of La is empty in the free atom, so its count is mixed in from other states, and its weight in the filled states and at the Fermi level depends much on the projection.", "These states are calculated without spin–orbit coupling, which would split Sb 5p."], "structure": {"cell": {"a": 4.317, "b": 19.57, "c": 15.58}, "sites": [["La", "4d", 0, 0.1327, 0], ["La", "4d", 0, 0.137, 0.2736], ["La", "4d", 0, 0.3261, 0.1325], ["Zn", "2a", 0, 0, 0.8784], ["Sb", "2a", 0, 0, 0.1468], ["Sb", "2b", 0, 0.5, 0.0232], ["Sb", "2b", 0, 0.5, 0.2066], ["Sb", "2b", 0, 0.5, 0.4838], ["Sb", "2b", 0, 0.5, 0.7798], ["Sb", "4d", 0, 0.1075, 0.7749], ["Sb", "4d", 0, 0.108, 0.4849], ["Sb", "4d", 0, 0.296, 0.9205], ["Sb", "4d", 0, 0.2993, 0.6353], ["Sb", "4d", 0, 0.3015, 0.3492]], "relaxed_in": "r²SCAN+rVV10", "starting_structure": "a calculated one from the Alexandria database"}, "values": {"filled_shells": {"La 5d": {"electrons_per_atom": 2.1, "centre_eV": -2.44, "lower_mark_eV": null, "upper_mark_eV": -0.9}, "La 4f": {"electrons_per_atom": 0.2, "centre_eV": -1.37, "lower_mark_eV": -4.8, "upper_mark_eV": -0.4}, "Zn 3d": {"electrons_per_atom": 10.0, "centre_eV": -7.63, "lower_mark_eV": -8.0, "upper_mark_eV": -7.4}, "Sb 5s": {"electrons_per_atom": 1.7, "centre_eV": -9.06, "lower_mark_eV": -11.2, "upper_mark_eV": -4.9}, "Sb 5p": {"electrons_per_atom": 3.4, "centre_eV": -2.5, "lower_mark_eV": -6.1, "upper_mark_eV": -0.8}}, "states_at_the_fermi_level_per_eV_per_atom": 0.27, "mean_states_per_eV_per_atom_in_ranges_from_the_fermi_level": {"−1.5 to 0 eV": 0.67, "−0.3 to 0 eV": 0.24, "0 to 0.3 eV": 0.26, "0 to 1.5 eV": 0.35}, "shares_at_the_fermi_level_percent": {"Sb 5p": 68, "La 5d": 12, "Sb 5s": 10, "La 4f": 5, "the rest": 5}, "states_at_the_fermi_level_per_eV_per_atom_of_its_element": {"La 5d": 0.12, "La 4f": 0.053, "Zn 3d": 0.006, "Sb 5s": 0.038, "Sb 5p": 0.27}}, "ground_state": {"method": "r²SCAN+rVV10", "program": "our DFT code", "energy_above_hull_meV_per_atom": 0, "magnetic_order": "none"}, "notes_on_the_results": {"notes": ["Part of La 5d lies far down, among the s bands, which pull its lower mark down to −8.2 eV, so that isn't given as a value.", "Within 1.5 eV of the Fermi level the density of states, per eV and atom and averaged over about 0.1 eV, is highest (1.17) at −1.15 eV. It stays above half of that from −2.58 to −0.78 eV, which reaches beyond those 1.5 eV. Within 1.5 eV of the Fermi level it is lowest (0.17) at +0.50 eV."]}, "run_times": {"this_property": ["Our DFT code, r²SCAN+rVV10 single point with density of states (22 atoms, 9×9×9 k-mesh, 16×16×16 k-mesh for the density of states): 18 min on 16 vCPUs (AMD EPYC)."]}}